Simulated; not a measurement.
{"material": "amorphous Ge₂₃In₆Se₇₁", "nominal_atomic_percent": {"Ge": 23.0, "In": 6.0, "Se": 71.0}, "how_its_cells_were_made": "A learned potential (a NEP) cooled 6 melts of about 100 atoms (starting temperature 1200 K) at 0.7 K/ps, under 0.3 GPa, and another, PET-MAD, annealed them. VASP, in r²SCAN+rVV10 without spin, then relaxed each glass's atoms and volume at 0 K. The melts were cooled under a load, which was chosen to bring six trial glasses near their measured densities. So fast a quench leaves more disorder than a real glass has, and the composition may really crystallise or unmix.", "cell": "Number 6 of 6. One cell's values scatter about the glass's.", "atoms_in_the_cell": {"Ge": 23, "In": 6, "Se": 71}, "structure": {"method": "A learned potential's quench, last relaxed in r²SCAN+rVV10 by our DFT code.", "cubic_cell_side_angstrom": 14.476, "positions_angstrom": {"Ge": [[10.89, 8.48, 1.63], [5.94, 2.41, 2.7], [8.88, 0.73, 4.13], [2.45, 14.05, 8.78], [11.89, 7.01, 13.63], [6.01, 1.7, 12.8], [13.61, 6.25, 11.27], [6.77, 12.71, 13.54], [12.24, 0.29, 2.21], [0.44, 5.43, 5.27], [9.13, 11.35, 0.15], [2.69, 2.22, 11.27], [4.1, 12.26, 6.12], [9.79, 9.39, 7.7], [13.71, 12.63, 9.0], [8.06, 9.95, 11.44], [2.42, 11.13, 3.35], [8.8, 7.74, 4.37], [0.19, 12.45, 0.6], [5.93, 5.42, 4.36], [13.7, 2.9, 3.07], [2.82, 3.86, 3.16], [10.86, 12.54, 7.88]], "In": [[7.49, 3.61, 10.3], [0.79, 14.11, 12.43], [10.77, 4.4, 8.74], [5.23, 9.05, 5.19], [12.89, 2.16, 10.42], [9.45, 1.39, 7.28]], "Se": [[12.0, 10.98, 9.54], [7.79, 14.28, 5.97], [9.88, 11.19, 6.16], [10.02, 10.19, 12.75], [0.36, 7.06, 3.52], [2.39, 4.06, 5.46], [14.19, 8.85, 4.95], [5.5, 5.23, 10.71], [6.52, 7.12, 9.76], [13.02, 4.04, 5.03], [4.08, 3.18, 12.9], [2.2, 7.54, 14.4], [0.91, 7.82, 11.02], [0.53, 2.37, 12.24], [4.87, 10.43, 7.35], [3.38, 8.99, 3.36], [12.98, 8.59, 0.54], [9.83, 6.78, 0.32], [1.46, 11.87, 8.98], [0.35, 11.26, 12.92], [11.25, 6.43, 7.03], [8.02, 5.85, 3.27], [1.33, 8.62, 6.59], [6.3, 11.61, 11.49], [8.28, 3.74, 7.84], [11.68, 7.66, 11.37], [11.98, 2.23, 7.94], [10.32, 10.73, 2.08], [4.41, 14.2, 7.49], [5.46, 12.42, 4.14], [10.5, 13.59, 3.34], [1.85, 12.03, 5.47], [7.71, 2.88, 13.94], [13.08, 13.91, 10.93], [9.91, 4.39, 11.33], [3.65, 1.74, 2.54], [13.49, 4.68, 9.53], [5.11, 14.33, 13.99], [0.43, 6.57, 7.4], [3.31, 9.67, 0.12], [6.85, 11.01, 0.7], [1.71, 14.18, 0.4], [13.38, 5.18, 13.38], [7.58, 9.69, 4.18], [0.18, 11.05, 2.48], [2.65, 6.82, 12.25], [9.71, 13.98, 9.24], [10.11, 2.53, 4.89], [8.98, 13.57, 13.77], [8.98, 7.2, 6.87], [6.24, 4.06, 0.92], [5.5, 6.67, 6.27], [0.86, 4.17, 1.85], [2.78, 2.94, 8.99], [4.32, 5.66, 2.56], [10.73, 2.24, 11.93], [3.89, 12.75, 2.4], [7.59, 7.69, 11.83], [12.49, 13.36, 0.25], [7.45, 0.68, 2.22], [6.11, 3.16, 4.95], [2.7, 10.82, 12.69], [14.17, 0.61, 3.56], [11.12, 7.75, 3.88], [12.95, 13.4, 6.93], [8.26, 10.46, 9.12], [6.77, 1.13, 10.68], [12.03, 8.77, 8.24], [11.92, 2.54, 1.52], [1.06, 1.48, 8.31], [3.15, 14.29, 11.09]]}}, "density": {"method": "The volume that VASP's r²SCAN+rVV10 gave after the learned potential's quench.", "known_error": "It was about 4% under the measured density in 32 chalcogenide glasses and films.", "g_per_cm3": 4.36}, "thermal_conductivity": {"method": "Calculated by the harmonic theory of Allen and Feldman, in r²SCAN+rVV10 without spin, by our plane-wave PAW DFT code. That relaxed the cell's atoms again at its volume, to 0.003 eV/Å, and found its force constants by perturbation theory, at 300 eV and Γ. They were interpolated to 4×4×4 wavevectors, with the long-ranged forces of the Born charges. A mode's diffusivity sums its couplings to the others by the heat flux, and we gave that sum's delta function a Gaussian's standard deviation of 0.41 meV, which is four spacings of the lower half of the modes. The modes have Bose–Einstein statistics, and the structure is frozen at every temperature. Anharmonicity, the long free paths of sound waves, any electrons' heat and a film's interfaces are left out.", "known_error": "It usually reads low, and it failed its check on changes. For about 35 chalcogenide glasses and films at room temperature, it gave a median of about 0.75 of the measured value, and 0.6 to 1.15 for eight in ten. Most bulk selenides read about 0.7, as did Ge₂Sb₂Te₅, the best-measured film, while one laboratory's films and two Te-rich glasses mostly read high. It followed the changes among bulk Ge–Ga–Se glasses, but among like tellurides it did worse than assuming none. Other temperatures are unchecked, and many such glasses soften or crystallise below 600 K.", "at_300_k_w_per_m_k": 0.138, "along_x_y_and_z_at_300_k_w_per_m_k": [0.126, 0.156, 0.131], "by_temperature_w_per_m_k": {"100 K": 0.122, "150 K": 0.131, "200 K": 0.134, "250 K": 0.136, "300 K": 0.138, "400 K": 0.139, "500 K": 0.139, "600 K": 0.14}}, "dielectric_response": {"method": "Perturbation theory in r²SCAN+rVV10 by our DFT code, on one shifted k-point, with the ions' part from the harmonic modes at Γ. One soft mode can dominate that part in a cell.", "known_error": "These weren't checked against measurements, and defect levels in a quenched cell's gap can inflate them. In 99 chalcogenide cells the electronic constant was a median 6% above that of a method in VASP, and the static one 9%.", "electronic_dielectric_constant": 6.52, "static_dielectric_constant": 9.83, "mean_born_charges_e": {"Ge": 2.41, "In": 2.95, "Se": -1.03}}, "run_times": ["r²SCAN+rVV10 relaxation, perturbation theory with a field and Allen–Feldman sums in our DFT code (100 atoms): 1,061 s on 16 vCPUs (AMD EPYC)."]}